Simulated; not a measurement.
{"formula": "Zr6NiAs2", "space_group": "P-62m", "property": "electric field gradients and quadrupole couplings", "method": {"name": "r²SCAN", "program": "our DFT code", "known_error": "In our tests on 74 crystals, 83 quadrupole couplings of various elements lay typically 10% from the measured ones, and within 25% four times in five, though small ones can be far off."}, "notes": ["The gradients are for atoms at rest. Vzz is the tensor's principal value of largest size. A coupling is the size of eQVzz/h, for the isotope's tabulated quadrupole moment Q (Stone, IAEA, INDC(NDS)-0833, 2021). A site's number counts its element's sites in the structure's order.", "The gradient at Ni is less sure than the known error says. In our repeats of gradients over 0.3 × 10²¹ V/m² that passed our other checks, our DFT code's and VASP's sizes differed by over a quarter at 17 of 48 sites of Ni and 12 of 44 of Ir, against 4% of all others."], "caution": "Some of these results are doubtful; see the notes after them.", "structure": {"cell": {"a": 7.477, "c": 3.626}, "sites": [["Zr", "3f", 0.4131, 0, 0], ["Zr", "3g", 0.7528, 0, 0.5], ["Ni", "1a", 0, 0, 0], ["As", "2d", "1/3", "2/3", 0.5]], "relaxed_in": "r²SCAN", "starting_structure": "a calculated one from the Alexandria database"}, "values": {"sites": {"Zr1": {"Vzz_1e21_V_per_m2": -5.64, "asymmetry": 0.6, "isotope": "91Zr", "quadrupole_coupling_size_MHz": 24.0, "highest_NQR_line_MHz": 6.78}, "Zr2": {"Vzz_1e21_V_per_m2": -4.52, "asymmetry": 0.19, "isotope": "91Zr", "quadrupole_coupling_size_MHz": 19.2, "highest_NQR_line_MHz": 5.73}, "Ni": {"Vzz_1e21_V_per_m2": 7.01, "asymmetry": 0.0, "isotope": "61Ni", "quadrupole_coupling_size_MHz": 27.5, "highest_NQR_line_MHz": 13.7}, "As": {"Vzz_1e21_V_per_m2": -0.44, "asymmetry": 0.0, "Vzz_axis": "along c", "isotope": "75As", "quadrupole_coupling_size_MHz": 3.33, "highest_NQR_line_MHz": 1.66}}}, "ground_state": {"method": "r²SCAN", "program": "our DFT code", "energy_above_hull_meV_per_atom": 2, "magnetic_order": "none"}, "notes_on_the_results": {"notes": ["By Löwdin's projections, As's p orbital along the axis of Vzz holds 1.29 electrons, and the two across it 1.29 each on average. These counts move charge from anions to cations, so they compare only between sites with like neighbours, and to about 0.03 electron. In our tests an imbalance of under 0.2 electron followed the gradient poorly.", "At Zr1, Zr2 and Ni, a coarser mesh of k-points may change the gradient by up to a quarter, or by 0.04 × 10²¹ V/m² where it is small."]}, "run_times": {"this_property": ["Our DFT code, r²SCAN single point with electric field gradients (9 atoms, 2,783 k-points): 18 s on 16 vCPUs (AMD EPYC).", "Our DFT code, r²SCAN single point with electric field gradients (9 atoms, 1,458 k-points): 52 s on 4 vCPUs (AMD EPYC).", "Our DFT code, r²SCAN single point (9 atoms, 686 k-points): 37 s on 4 vCPUs (AMD EPYC).", "Together these used 11 vCPU-minutes."]}}